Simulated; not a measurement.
{"material": "amorphous SiO₂/largely crystalline HfO₂ with an oxide layer of 75% Ge and 25% Mg", "family": "dipole layers between amorphous silica and largely crystalline hafnia", "design": {"dopant": "Mg", "codopant": "Ge", "share": 75}, "added_cations_1e14_per_cm2": {"Ge": 5.44, "Mg": 1.81}, "method": "Learned potentials made this structure. NEP89 quenched the two films, and PET-MAD relaxed them, and then, with every mass set to 25 u, melted the middle of the stack at 5000 K, held it at 3200 K for 4.5 ps, cooled it to 1400 K in 9 ps and then to 100 K, and relaxed it. r²SCAN at 500 eV (PAW, Γ point, dipole correction) then relaxed it for up to 12 steps, towards 0.12 eV/Å. Atoms tagged 0 stayed where the potentials put them, and those tagged 2 moved as one body. The undoped stacks' and crystalline oxides' values were calculated beforehand in the DFT code, with the same PAW files. A threshold shift is the vacuum step of a blank, which is the same stack with a layer of HfO₂, less this stack's.", "check_against_measurements": "This method missed its check: for six elements, differences between mean shifts were 0.32 V off, where 0.25 was allowed and predicting no change gives 0.44. That supports a large change's direction, and not its size. The other quantities are unchecked. No measured shift was compared for Ge.", "limits": "There is no silicon channel, gate metal or fixed charge, and the layer was put at the interface by hand. The potentials have no explicit long-range electrostatics. PET-MAD's energies favour large dipoles more than r²SCAN's do, so it probably exaggerates differences between layers. The slab's free faces can set its gap. The melt's height is fixed by an assumed volume for each oxide, which the added thickness mostly repeats.", "note": "This is one small glass. Its step scatters from glass to glass by 0.6 to 1.2 V, depending on the layer, so only the mean of many is a prediction. A state's shares are as the DFT code divides it among the atoms, and another division would give other shares.", "zero_of_the_shifts": "The blank only adds HfO₂ to HfO₂, which should shift nothing, yet its vacuum step lies 0.26 ± 0.05 V from that of the stack with no layer, for an unknown cause. So the zero of these shifts is unsure by about that much, and those from the blank were mostly more negative than the measured ones. This layer's mean shift is negative from the blank and positive from the stack with no layer, so the calculation doesn't show which way it moves a threshold.", "threshold_shift_of_all_cells_V": {"mean": -0.193, "standard_error": 0.07, "cells": 127, "mean_from_the_stack_with_no_layer": 0.063}, "r2SCAN": {"vacuum_step_hafnia_less_silica_eV": -0.595, "slab_gap_eV": 3.998, "highest_filled_state_shares": {"O": 0.95, "Si": 0.0, "Hf": 0.03, "Ge": 0.01, "Mg": 0.0}, "lowest_empty_state_shares": {"O": 0.57, "Si": 0.1, "Hf": 0.11, "Ge": 0.21, "Mg": 0.01}, "threshold_shift_V": -0.201, "largest_force_left_eV_per_angstrom": 0.059, "dopants": {"Ge": {"effective_coordination_number": 4.22, "oxygen_bond_angstrom": 1.787, "share_of_its_oxygens_on_Si": 0.27, "share_of_its_oxygens_on_Hf": 0.64}, "Mg": {"effective_coordination_number": 5.12, "oxygen_bond_angstrom": 2.082, "share_of_its_oxygens_on_Si": 0.45, "share_of_its_oxygens_on_Hf": 0.91}}, "Si_O_Si_bridges": 41, "oxygens_on_one_Si": 15, "O_O_bonds": 0}, "structure_from_the_learned_potentials": {"cell_angstrom": [10.5, 10.5, 29.0], "elements": "O Si O O Si O O O Si O O O Si Si O O Si O O Si Si Si O O O O O O O Si Si O O Si O Si Si O Si O O O O O O O Si O O Si O Si O Si O Si O O O Si O O O Si O O Si Si O O O O O O Hf O O Hf O Hf O Hf O O Hf O O O O O O Hf O O Hf Hf O O Hf O Hf O O O O O O Hf Hf Hf O Hf O Hf Hf O Hf O O O O Hf O O O Hf Hf O O Hf O O O Hf O O Hf O O O Hf O O O Ge O O O Ge O Ge O Ge O Mg Ge O O O Mg Ge O O O O O", "tags": "1110100111100111100000000110110111001101000010001111101001101001000010112221222212112121221121211111221121111122211211221122122112221211122212211111111111111111111111", "positions_angstrom": [[0.01, 7.553, 12.566], [2.153, 1.799, 11.088], [5.971, 6.152, 9.206], [5.727, 4.44, 7.455], [6.07, 7.996, 11.248], [9.86, 3.636, 6.055], [4.069, 10.345, 7.794], [7.642, 7.651, 10.561], [1.355, 4.748, 11.825], [6.969, 3.906, 9.883], [9.182, 3.494, 17.571], [3.89, 1.062, 5.451], [5.192, 7.603, 6.239], [6.777, 1.34, 18.796], [0.81, 5.102, 10.301], [3.172, 5.876, 9.326], [1.584, 6.234, 9.429], [2.062, 2.992, 5.804], [9.553, 6.292, 6.213], [6.739, 4.906, 8.612], [4.602, 10.347, 6.248], [10.162, 10.208, 6.681], [0.714, 2.523, 7.991], [4.682, 3.587, 5.367], [3.867, 2.398, 7.71], [1.631, 8.001, 17.726], [5.46, 7.269, 15.148], [0.279, 1.008, 5.884], [8.924, 2.272, 9.354], [8.458, 8.688, 9.549], [3.622, 2.554, 6.09], [1.406, 7.64, 10.268], [1.639, 8.197, 15.071], [8.216, 8.73, 15.607], [6.201, 0.14, 6.416], [4.479, 6.776, 9.083], [1.534, 7.561, 11.901], [2.136, 3.346, 11.631], [4.22, 1.172, 8.736], [5.724, 0.857, 9.422], [7.399, 4.626, 5.479], [4.439, 8.884, 5.541], [8.222, 4.952, 7.926], [5.248, 6.187, 5.444], [2.274, 3.237, 14.806], [1.017, 6.368, 7.92], [5.783, 4.693, 5.862], [9.318, 7.638, 8.549], [9.191, 3.598, 14.932], [9.404, 3.842, 13.283], [8.446, 10.025, 10.548], [6.838, 0.274, 10.544], [0.721, 1.43, 10.386], [8.778, 4.847, 6.379], [10.25, 2.921, 19.748], [7.301, 9.563, 6.919], [8.658, 9.953, 6.14], [10.216, 5.944, 16.058], [6.918, 9.676, 15.323], [10.303, 7.266, 7.304], [7.204, 1.649, 11.296], [10.142, 0.188, 8.235], [4.367, 7.405, 7.61], [8.016, 2.864, 10.583], [7.586, 9.566, 8.521], [0.325, 8.695, 6.651], [10.347, 1.604, 9.002], [0.586, 2.57, 6.376], [8.932, 3.473, 11.729], [6.732, 8.081, 6.516], [3.224, 1.48, 9.928], [4.722, 7.811, 10.334], [8.658, 9.553, 21.619], [5.158, 6.83, 21.818], [1.659, 8.304, 23.204], [4.076, 2.799, 16.95], [3.4, 1.908, 23.627], [10.405, 0.468, 22.097], [5.151, 4.3, 21.621], [10.405, 5.716, 22.104], [8.318, 7.538, 14.448], [5.16, 8.303, 23.208], [5.302, 0.818, 18.231], [3.392, 5.404, 19.938], [6.906, 0.466, 22.105], [3.443, 8.182, 19.47], [6.904, 1.906, 23.633], [6.924, 5.431, 19.943], [10.408, 9.599, 23.571], [1.656, 6.829, 21.816], [0.324, 1.4, 16.191], [10.193, 1.632, 18.148], [1.655, 1.58, 21.812], [8.195, 0.846, 18.126], [8.652, 3.052, 23.208], [3.143, 6.515, 18.006], [6.878, 8.303, 19.434], [7.324, 5.437, 16.172], [1.197, 9.759, 16.291], [8.129, 8.266, 17.168], [1.653, 3.052, 23.205], [6.911, 9.599, 23.581], [1.572, 5.292, 18.185], [10.427, 5.391, 20.054], [3.408, 7.16, 23.627], [3.694, 2.883, 19.522], [4.23, 9.853, 14.531], [6.945, 6.792, 18.094], [1.638, 9.36, 19.372], [6.392, 5.745, 14.346], [10.405, 1.905, 23.629], [3.406, 5.716, 22.102], [8.657, 6.83, 21.817], [5.144, 4.31, 19.532], [1.632, 3.917, 19.588], [8.655, 1.583, 21.815], [10.496, 7.305, 14.633], [6.85, 0.272, 20.039], [3.41, 9.602, 23.579], [10.409, 7.157, 23.632], [8.731, 5.909, 18.234], [8.847, 9.444, 19.39], [5.163, 9.55, 21.622], [5.156, 1.579, 21.819], [5.161, 5.792, 18.125], [8.659, 8.303, 23.205], [6.905, 5.715, 22.106], [10.347, 0.319, 20.014], [2.228, 6.097, 12.217], [3.405, 0.466, 22.102], [6.896, 4.348, 23.582], [1.662, 9.551, 21.618], [3.259, 5.568, 16.253], [5.152, 3.054, 23.207], [6.78, 2.923, 19.162], [1.671, 2.226, 18.368], [5.022, 9.428, 19.364], [8.647, 4.302, 21.624], [6.91, 7.156, 23.633], [1.653, 4.301, 21.622], [8.77, 4.327, 19.521], [10.398, 4.348, 23.578], [3.401, 4.351, 23.579], [5.027, 4.331, 14.596], [8.952, 4.704, 16.279], [2.692, 0.016, 17.513], [1.69, 0.34, 14.538], [0.211, 4.857, 12.988], [3.652, 3.973, 15.677], [2.77, 0.942, 12.324], [0.972, 2.068, 14.693], [2.475, 8.745, 12.442], [3.417, 1.589, 18.227], [10.325, 8.186, 19.649], [8.384, 6.893, 12.413], [2.872, 10.109, 13.44], [5.075, 8.642, 17.347], [9.8, 9.164, 15.398], [6.084, 9.62, 11.439], [0.087, 6.644, 18.36], [5.313, 8.927, 15.6], [10.44, 2.355, 13.342], [8.142, 5.146, 13.333], [6.277, 7.034, 12.516], [3.353, 0.236, 19.9], [10.497, 10.023, 17.887]]}, "structure_after_r2SCAN": {"cell_angstrom": [10.5, 10.5, 29.0], "elements": "O Si O O Si O O O Si O O O Si Si O O Si O O Si Si Si O O O O O O O Si Si O O Si O Si Si O Si O O O O O O O Si O O Si O Si O Si O Si O O O Si O O O Si O O Si Si O O O O O O Hf O O Hf O Hf O Hf O O Hf O O O O O O Hf O O Hf Hf O O Hf O Hf O O O O O O Hf Hf Hf O Hf O Hf Hf O Hf O O O O Hf O O O Hf Hf O O Hf O O O Hf O O Hf O O O Hf O O O Ge O O O Ge O Ge O Ge O Mg Ge O O O Mg Ge O O O O O", "tags": "1110100111100111100000000110110111001101000010001111101001101001000010112221222212112121221121211111221121111122211211221122122112221211122212211111111111111111111111", "positions_angstrom": [[-0.125, 7.608, 12.424], [2.127, 1.857, 11.067], [5.966, 6.145, 9.226], [5.727, 4.44, 7.455], [6.002, 8.042, 11.194], [9.86, 3.636, 6.055], [4.069, 10.345, 7.794], [7.578, 7.667, 10.528], [1.23, 4.796, 11.807], [6.871, 3.828, 9.804], [8.816, 3.663, 17.432], [3.89, 1.062, 5.451], [5.192, 7.603, 6.239], [6.362, 1.534, 18.606], [0.765, 5.131, 10.256], [3.178, 5.867, 9.339], [1.59, 6.24, 9.415], [2.062, 2.992, 5.804], [9.553, 6.292, 6.213], [6.739, 4.906, 8.612], [4.602, 10.347, 6.248], [10.162, 10.208, 6.681], [0.714, 2.523, 7.991], [4.682, 3.587, 5.367], [3.867, 2.398, 7.71], [1.218, 8.174, 17.554], [5.224, 7.326, 15.011], [0.279, 1.008, 5.884], [8.896, 2.244, 9.288], [8.449, 8.686, 9.549], [3.622, 2.554, 6.09], [1.398, 7.664, 10.199], [1.4, 8.396, 14.899], [7.937, 8.767, 15.336], [6.201, 0.14, 6.416], [4.479, 6.776, 9.083], [1.419, 7.614, 11.833], [2.031, 3.4, 11.626], [4.22, 1.172, 8.736], [5.726, 0.863, 9.425], [7.399, 4.626, 5.479], [4.439, 8.884, 5.541], [8.222, 4.952, 7.926], [5.248, 6.187, 5.444], [1.843, 3.415, 14.622], [1.017, 6.368, 7.92], [5.783, 4.693, 5.862], [9.318, 7.638, 8.549], [9.172, 3.778, 14.845], [9.201, 3.92, 13.154], [8.449, 10.02, 10.545], [6.852, 0.285, 10.551], [0.702, 1.441, 10.379], [8.778, 4.847, 6.379], [9.837, 3.112, 19.607], [7.301, 9.563, 6.919], [8.658, 9.953, 6.14], [9.9, 6.164, 15.986], [6.655, 9.712, 14.996], [10.303, 7.266, 7.304], [7.244, 1.662, 11.289], [10.142, 0.188, 8.235], [4.367, 7.405, 7.61], [7.987, 2.87, 10.496], [7.586, 9.566, 8.521], [0.325, 8.695, 6.651], [10.347, 1.604, 9.002], [0.586, 2.57, 6.376], [8.874, 3.68, 11.518], [6.732, 8.081, 6.516], [3.221, 1.536, 9.921], [4.681, 7.893, 10.251], [8.242, 9.769, 21.44], [4.742, 7.046, 21.639], [1.243, 8.52, 23.025], [3.633, 2.86, 16.709], [2.984, 2.124, 23.449], [9.989, 0.684, 21.919], [4.735, 4.517, 21.443], [9.989, 5.933, 21.926], [8.132, 7.557, 14.216], [4.744, 8.519, 23.03], [4.897, 0.987, 18.044], [2.987, 5.624, 19.757], [6.49, 0.682, 21.926], [3.062, 8.398, 19.254], [6.488, 2.122, 23.454], [6.509, 5.643, 19.768], [9.992, 9.815, 23.392], [1.24, 7.046, 21.637], [-0.062, 1.503, 16.047], [9.787, 1.81, 18.004], [1.239, 1.796, 21.633], [7.782, 1.038, 17.954], [8.236, 3.269, 23.03], [2.727, 6.673, 17.824], [6.525, 8.512, 19.231], [7.01, 5.462, 15.961], [0.811, 9.921, 16.152], [7.756, 8.335, 16.887], [1.236, 3.268, 23.026], [6.495, 9.816, 23.402], [1.166, 5.457, 18.015], [10.012, 5.597, 19.869], [2.992, 7.376, 23.449], [3.289, 3.113, 19.298], [3.945, 9.961, 14.49], [6.531, 6.993, 17.891], [1.249, 9.558, 19.202], [6.061, 5.748, 14.186], [9.988, 2.121, 23.45], [2.99, 5.933, 21.924], [8.241, 7.046, 21.638], [4.745, 4.526, 19.366], [1.214, 4.099, 19.426], [8.239, 1.799, 21.637], [10.308, 7.406, 14.489], [6.424, 0.489, 19.867], [2.994, 9.818, 23.401], [9.993, 7.373, 23.453], [8.309, 6.078, 18.049], [8.465, 9.63, 19.233], [4.747, 9.766, 21.444], [4.74, 1.795, 21.64], [4.753, 5.971, 17.923], [8.243, 8.52, 23.027], [6.489, 5.931, 21.927], [9.953, 0.522, 19.836], [2.096, 6.151, 12.214], [2.989, 0.682, 21.923], [6.48, 4.564, 23.404], [1.246, 9.767, 21.44], [2.841, 5.695, 16.074], [4.736, 3.27, 23.029], [6.348, 3.117, 18.968], [1.256, 2.397, 18.216], [4.646, 9.63, 19.179], [8.23, 4.518, 21.446], [6.494, 7.372, 23.455], [1.236, 4.517, 21.443], [8.363, 4.528, 19.354], [9.982, 4.564, 23.4], [2.985, 4.567, 23.401], [4.627, 4.415, 14.44], [8.675, 4.87, 16.136], [2.28, 0.171, 17.391], [1.369, 0.492, 14.412], [0.017, 4.953, 12.896], [3.239, 4.093, 15.506], [2.708, 1.005, 12.302], [0.582, 2.206, 14.575], [2.315, 8.84, 12.343], [3.0, 1.764, 18.061], [9.925, 8.374, 19.494], [8.217, 6.792, 12.318], [2.591, 10.18, 13.415], [4.828, 8.772, 17.178], [9.511, 9.247, 15.197], [6.076, 9.648, 11.439], [-0.333, 6.836, 18.17], [5.074, 9.001, 15.431], [10.088, 2.396, 13.173], [7.846, 5.055, 13.224], [6.098, 7.005, 12.401], [2.954, 0.455, 19.73], [10.062, 10.182, 17.725]]}, "run_times": ["melt and quench of 2 cells with the learned potential PET-MAD, 64 runs (166 atoms): 1,960 to 6,501 s each on 4 vCPUs (AMD EPYC, Intel Xeon).", "r²SCAN relaxation, 128 runs (166 atoms): 92 to 930 s each on 16 vCPUs (AMD EPYC, Intel Xeon).", "HSE06 single point, 4 runs (166 atoms): 463 to 975 s each on 16 vCPUs (AMD EPYC, Intel Xeon)."]}